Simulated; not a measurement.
{"formula": "PtGa", "space_group": "P2_13", "property": "phonon-limited electrical resistivity", "method": {"name": "Harmonic phonons and their coupling to the electrons by linear response in PBEsol, with spin–orbit coupling, and then the Boltzmann equation, whose result our own script scales to the converged plasma energy", "program": "dft", "known_error": "In our tests on 16 heavy metals it gave 0.6 to 1.3 times the measured resistivities, and typically 0.85 times."}, "notes": ["The mesh of phonons stands for a supercell 15 Å wide. The electrons' smearing of 0.4 eV, with which the phonons were calculated, can hide a weak charge-density wave. For the sums over the Fermi surface, the phonons and their coupling were interpolated onto a much denser mesh.", "The wire is a square one along an edge of the cubic cell, whose walls scatter every electron diffusely. Wires in other directions may differ: in our two tests on cubic metals, they gave up to 7% more in NiAl, and about twice as much in ReO₃.", "In our tests on 19 superconductors, which were without spin–orbit coupling, λ in PBEsol missed the value inferred from experiment by a factor of 1.4 on average.", "It's in PBEsol since we don't run r²SCAN's linear response with spin–orbit coupling.", "The remaining notes are on the crystal's structure and ground state.", "A real form can lie above another if it is made at high pressure or temperature. DFT can also misrank two forms, as r²SCAN puts rutile above anatase, and hcp Co above bcc."], "caution": "Some of these results are doubtful; see the notes after them.", "structure": {"cell": {"a": 4.919}, "sites": [["Pt", "4a", 0.3511, 0.3511, 0.3511], ["Ga", "4a", 0.657, 0.657, 0.657]], "relaxed_in": "r²SCAN", "starting_structure": "a calculated one from the Materials Project"}, "values": {"resistivity_300K_microohm_cm": 34, "resistivity_rise_300K_percent_per_K": 0.35, "resistivity_77K_microohm_cm": 6.6, "resistivity_of_8nm_wire_along_best_of_three_axes_300K_microohm_cm": 72, "current_weighted_mean_free_path_300K_nm": 9.7, "drude_lifetime_300K_fs": 18, "electronic_thermal_conductivity_by_wiedemann_franz_300K_W_per_m_K": 21, "plasma_energy_eV": 2.8, "root_mean_square_fermi_speed_1e6_m_per_s": 0.46, "states_of_both_spins_at_fermi_level_per_eV_per_atom": 0.21, "electron_phonon_coupling_lambda": 0.22, "transport_electron_phonon_coupling": 0.23, "phonon_energy_below_which_half_of_the_transport_coupling_lies_meV": 10, "phonon_energy_below_which_half_of_the_resistivity_at_77K_lies_meV": 9.7}, "ground_state": {"method": "r²SCAN", "program": "dft", "energy_above_hull_meV_per_atom": 32, "magnetic_order": "none"}, "notes_on_the_results": {"notes": ["The values aren't for the structure given, but for the one to which it relaxes again in PBEsol without spin–orbit coupling, where its volume is 1.0% smaller.", "In μΩ cm, the resistivity is 1207 times the transport coupling, λ_tr, over the square of the plasma energy in eV, times 0.98 for how fully 300 K excites the phonons, and times 0.98 for the rest: the current favours the states that scatter least, and the bands change within kT of the Fermi level. The rise with temperature and the value at 77 K are by Ziman's formula, which at 77 K lay 10 to 80% above the full Boltzmann equation in our tests.", "The mean free path isn't scaled to the converged plasma energy, and its convergence with the mesh for the Fermi surface wasn't checked. With an eighth of the points on the mesh for the Fermi surface, the resistivity comes out 1% lower, and the wire's differs by 1%. The full mesh's density of states is within 3% of the converged one. The phonons' own mesh wasn't refined. The phonons were calculated directly at none of the wavevectors that would double the primitive cell, so an instability there could be missed.", "The remaining notes are on the crystal's structure and ground state.", "The crystal lies 32 meV per atom above another structure of this formula, one from Alexandria in space group P6_3/mmc."]}, "run_times": {"this_property": ["PBEsol single point, 2 runs (8 atoms): 5 s (5×5×5 k-mesh) and 11 s (686 k-points) on 4 vCPUs (AMD EPYC).", "PBEsol relaxation (8 atoms, 432 k-points, 5 steps): 14 s on 4 vCPUs (AMD EPYC).", "PBEsol+SOC DFPT electron–phonon coupling with its ground state, Boltzmann resistivity and Eliashberg equations (8 atoms, 6×6×6 k-mesh, 3×3×3 q-mesh, 18×18×18 fine k- and q-mesh): 16 min on 60 vCPUs (AMD EPYC).", "Together these used 16 vCPU-hours."]}}